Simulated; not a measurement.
{"formula": "Rb2KAgF6", "space_group": "I4/m", "property": "electric field gradients and quadrupole couplings", "method": {"name": "r²SCAN", "program": "dft", "known_error": "In our tests on 74 crystals, none a known magnet or with a U, 83 quadrupole couplings lay typically 10% from the measured ones, but small ones can be far off, and in four salts with nearly degenerate d orbitals Fe's Mössbauer splittings were mostly 1.6 to 3 times too large."}, "notes": ["The gradients are for atoms at rest. Vzz is the tensor's principal value of largest size. A coupling is the size of eQVzz/h, for the isotope's tabulated quadrupole moment Q (Stone, IAEA, INDC(NDS)-0833, 2021). A site's number counts its element's sites in the structure's order.", "The gradients are those of the magnetic state, whose order, uneven filling of the orbitals or slight distortion can give a site a gradient or an asymmetry that the structure's symmetry forbids. Where it makes a site's atoms differ, the largest is given. An NQR line leaves out the hyperfine field of that order, which would split it.", "The remaining notes are on the crystal's structure and ground state.", "r²SCAN can choose the wrong magnetic order, or give one to a crystal that really has none."], "caution": "The crystal's structure or ground state is in some doubt; see the notes after the results.", "values": {"sites": {"Rb": {"Vzz_1e21_V_per_m2": -3.86, "asymmetry": 0.0, "isotope": "87Rb", "quadrupole_coupling_size_MHz": 12.4, "highest_NQR_line_MHz": 6.22}, "K": {"Vzz_1e21_V_per_m2": 0.3, "asymmetry": 0.01, "Vzz_axis": "along c (towards a neighbouring F)", "isotope": "39K", "quadrupole_coupling_size_MHz": 0.444, "highest_NQR_line_MHz": 0.222}, "Ag": {"Vzz_1e21_V_per_m2": 0.73, "asymmetry": 0.0}, "F1": {"Vzz_1e21_V_per_m2": 12.4, "asymmetry": 0.0}, "F2": {"Vzz_1e21_V_per_m2": 12.8, "asymmetry": 0.05}}}, "structure": {"cell": {"a": 6.327, "c": 9.206}, "sites": [["Rb", "4d", 0, 0.5, 0.25], ["K", "2a", 0, 0, 0], ["Ag", "2b", 0, 0, 0.5], ["F", "4e", 0, 0, 0.274], ["F", "8h", 0.2171, 0.3347, 0]], "relaxed_in": "r²SCAN", "starting_structure": "a calculated one, made by putting other elements into a structure from the Materials Project or the Crystallography Open Database and relaxing it with the learned potential PET-OMat"}, "ground_state": {"method": "r²SCAN", "program": "dft", "energy_above_hull_meV_per_atom": 0, "magnetic_order": "antiferromagnetic"}, "notes_on_the_results": {"notes": ["The remaining notes are on the crystal's structure and ground state.", "Without a U, the gap in r²SCAN of a compound with moments on an open d shell can be several times too narrow."]}, "run_times": {"this_property": ["r²SCAN single point with electric field gradients (20 atoms, 108 k-points, spin-polarised): 64 s on 16 vCPUs (Intel Xeon)."]}}